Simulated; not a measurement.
{"formula": "Mg2ZnGa5", "space_group": "Pbam", "property": "relaxed structure and formation energy", "method": {"name": "r²SCAN", "program": "dft", "known_error": "On alloys and other crystals with few anions or none in our tests, it missed measured formation enthalpies by 0.05 eV per atom and volumes by 1.5% on average. Its competing phases and elements may have used any of our builds. Put on one zero, their energies agreed within 0.13 meV per atom in nine of ten, but about one magnetic run in fifty ended in another state."}, "notes": ["A learned potential took the relaxation's first steps, and DFT finished it. No distortion of lower symmetry was looked for, except any that an order of spins or orbitals brings, so the crystal may be unstable against one.", "The hull is built from a list of measured and predicted phases of these elements, in the same method. Most of those were relaxed by a learned potential and then loosely by DFT, which in a few left the potential's cell as it was.", "The states at the Fermi level are averaged over about 0.1 eV.", "A label such as Ga1 counts that element's sites, in the structure's order.", "The formation energy is relative to hcp Mg, hcp Zn and α-Ga.", "Our list of phases has no other structure of this formula, so none was compared."], "structure": {"cell": {"a": 5.812, "b": 11.597, "c": 4.11}, "sites": [["Mg", "4g", 0.2446, 0.3739, 0], ["Zn", "2b", 0, 0, 0.5], ["Ga", "2d", 0, 0.5, 0.5], ["Ga", "4g", 0.243, 0.1215, 0], ["Ga", "4h", 0.0029, 0.2448, 0.5]], "relaxed_in": "r²SCAN", "before_relaxation": {"source": "a calculated one from the Alexandria database", "space_group": "Pbam", "cell": {"a": 5.9, "b": 11.54, "c": 4.306}, "sites": [["Mg", "4g", 0.2436, 0.3732, 0], ["Zn", "2b", 0, 0, 0.5], ["Ga", "2d", 0, 0.5, 0.5], ["Ga", "4g", 0.2425, 0.121, 0], ["Ga", "4h", 0.0033, 0.2437, 0.5]]}}, "values": {"formation_energy_eV_per_atom": -0.043, "energy_above_hull_meV_per_atom": 78, "cohesive_energy_eV_per_atom": 2.43, "band_gap_eV": 0.0, "states_at_fermi_level_per_eV_per_atom": 0.32, "unenhanced_sommerfeld_coefficient_mJ_per_K2_per_mol_of_atoms": 0.77, "density_g_per_cm3": 5.55, "volume_Å3_per_atom": 17.32, "magnetic_order": "none", "dimensions_of_bonding": 3, "is_polar": false, "nearest_neighbours_Å": {"Zn–Ga": 2.84, "Mg–Ga": 2.87}, "neighbours": {"Mg": "10 Ga at 2.87 to 2.93 Å and 2 Zn at 2.93 Å [cuboctahedron]", "Zn": "8 Ga (2 at 2.84, 4 at 2.86 and 2 at 2.91 Å) and 4 Mg at 2.93 Å [cuboctahedron]", "Ga1": "4 Mg at 2.89 Å, 6 Ga (4 at 2.91 and 2 at 2.96 Å) and 2 Zn at 2.91 Å [cuboctahedron]", "Ga2": "2 Zn at 2.86 Å, 6 Ga (2 at 2.87, 2 at 2.91 and 2 at 2.99 Å) and 4 Mg at 2.87 to 2.93 Å [cuboctahedron]", "Ga3": "1 Zn at 2.84 Å, 7 Ga at 2.87 to 2.99 Å and 4 Mg (2 at 2.89 and 2 at 2.91 Å) [cuboctahedron]"}, "lowest_mixture_of_other_formulas": [{"formula": "Mg2Ga5", "space_group": "I4/mmm", "share_of_atoms": 0.795, "formation_energy_eV_per_atom": -0.137, "structure_is_from": "the Materials Project"}, {"formula": "Mg2Zn11", "space_group": "Pm-3", "share_of_atoms": 0.148, "formation_energy_eV_per_atom": -0.084, "structure_is_from": "the Materials Project"}, {"formula": "Ga", "share_of_atoms": 0.057}], "energy_above_that_mixture_meV_per_atom": 78}, "notes_on_the_results": {"notes": ["The relaxed crystal is itself among the listed phases, one from Alexandria.", "No moments survive from a start with parallel spins."]}, "run_times": {"relaxation_and_ground_state": ["The learned potential PET-MAD, first guess at the structure, which DFT may not use (16 atoms): 11 s on 4 vCPUs (AMD EPYC).", "r²SCAN single point, 2 runs (16 atoms): 19 s (150 k-points, light settings) and 25 s (32 k-points, spin-polarised) on 4 vCPUs (AMD EPYC).", "r²SCAN single point, 2 runs (16 atoms): 9 s (150 k-points, spin-polarised, light settings) and 12 s (324 k-points) on 16 vCPUs (AMD EPYC).", "r²SCAN relaxation, 2 runs (16 atoms): 16 s (140 k-points, 6 steps) and 21 s (324 k-points, 5 steps) on 16 vCPUs (AMD EPYC).", "r²SCAN single point with band energies (16 atoms, 180 k-points, bands at 156 k-points): 21 s on 16 vCPUs (AMD EPYC).", "Together these used 25 vCPU-minutes."]}}